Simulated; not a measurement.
{"formula": "GeSiS3", "space_group": "P2_1/c", "property": "point defect", "of": {"defect": "interstitial S"}, "method": {"name": "r²SCAN+rVV10 supercell at one k-point, searched from several starting structures in PBEsol, corrected for its size, and set against HSE06's band edges", "program": "VASP 6.6.1, with our DFT code for the band edges and the permittivity, and pydefect 0.10.1 for the correction", "known_error": "This sort of defect wasn't checked systematically, but donors' levels deeper than 0.1 eV were 0.4 eV from measured ones on average, and anion vacancies' 0.6 eV; formation energies were 0.5 eV off for Schottky and Frenkel pairs, nearly all in halides, and a like calculation of neutral oxygen vacancies was 0.8 eV off."}, "notes": ["Charges from +2 to −2 were calculated, in a supercell of 60 atoms whose images lie 10.5 Å apart. There, at one mean-value k-point, away from Γ, VASP relaxed 16 defect structures with PBEsol, and then, with r²SCAN+rVV10, the best at each charge that the defect held. A relaxation stops, often at its first step in the second functional, once it is predicted to gain under 4 meV more in the first or 8 meV in the second, and that gain is counted. One that runs out of steps may have up to 50 meV left. The size correction (after Kumagai and Oba) uses a static permittivity of 5.9 to 14.5 by axis.", "Only its likeliest places were calculated, so a lower one may have been missed. Only the nearest neighbours are listed, so longer bonds may be left out. HSE06 often makes so wide a gap too narrow, by a few tenths of an eV or, in the widest, by over 2 eV, so levels may lie further from one edge or both than is given, and one just inside the true gap may be missed. The edges' error also passes into the formation energies of charged states, and of those with a shallow or localised carrier.", "The remaining notes are on the crystal's structure and ground state.", "The gap in r²SCAN+rVV10 is typically 20 to 30% too narrow, by our tests."], "structure": {"cell": {"a": 7.05, "b": 10.491, "c": 6.562, "beta": 107.14}, "sites": [["Ge", "4e", 0.1244, 0.0429, 0.2774], ["Si", "4e", 0.3083, 0.7245, 0.4861], ["S", "4e", 0.0492, 0.664, 0.9], ["S", "4e", 0.2169, 0.5296, 0.4398], ["S", "4e", 0.5084, 0.7355, 0.8039]], "relaxed_in": "r²SCAN+rVV10", "starting_structure": "a calculated one from the Alexandria database"}, "values": {"host_band_gap_eV": 2.9, "stable_charges": [2, 0, -2], "further_charges_may_be_stable": true, "transition_levels": [{"charges": "+2/0", "above_valence_band_eV": 0.56, "below_conduction_band_eV": 2.34}, {"charges": "0/-2", "above_valence_band_eV": 1.24, "below_conduction_band_eV": 1.66}], "formation_energy_with_fermi_level_at_valence_band_top_eV": {"+2": 0.49, "+1": 1.34, "0": 1.61, "-2": 4.1}, "formation_energy_with_fermi_level_in_mid_gap_eV": 1.2, "growth_for_these_energies": {"favours_the_defect": "most", "chemical_potentials_from_elements_at_0_K_eV": {"S": -0.6}, "in_equilibrium_with": ["the phases into which the crystal would decompose, in its place", "elemental Ge", "solid SiS₂ from the Materials Project", "solid GeSiS₄ from Alexandria"]}}, "ground_state": {"method": "r²SCAN+rVV10", "program": "our DFT code", "energy_above_hull_meV_per_atom": 26, "magnetic_order": "none"}, "notes_on_the_results": {"notes": ["Aligned by the mean electrostatic potential, HSE06's valence-band top lies 0.27 eV below r²SCAN+rVV10's, and its conduction-band bottom 0.30 eV above r²SCAN+rVV10's, whose gap is 2.33 eV with the supercell's settings. Unless it is said below, a deep level stays put while those edges move, so its depth changes by that edge's shift.", "The level (+2/0) takes more than one electron at once (negative U), and there the charge +1 lies 0.29 eV higher. The level (0/−2) takes more than one electron at once, but there the charge −1 lies 0.03 eV higher with its hole self-trapped (and its self-interaction taken out), so near that a negative U isn't shown.", "At a charge of −2, it has 1 Si at 2.22 Å and 2 Ge at 2.42 to 2.48 Å. At a charge of 0, it has 1 S at 2.05 Å. At a charge of +2, it has 1 S at 2.04 Å and 1 Ge at 2.24 Å, and 2 Ge atoms have moved 0.6 to 0.8 Å away from it.", "These energies put the crystal 26 meV per atom above its competing phases of other formulas, which is within the functional's error, so it is taken as level with them, which narrows the chemical potentials' range or fixes them. From its element at 0 K, whatever else that would form, it costs 0.60 eV less.", "The following capture's numbers are only for information, and aren't settled, since one of its two states is never stable. At a charge of −1 the defect can capture an electron from the conduction-band bottom, which frees 1.69 eV. The atoms then move, by 3.9 amu^½ Å in mass-weighted distance, and give 0.64 eV to phonons, so the emission peaks at 1.04 eV. Of that relaxation, 0.21 eV is the correction for the cell's size, mostly for the ions' polarisation beyond it. The motion and its forces are only those within the cell. By the forces that set off that motion, the phonons' mean energy is 32 meV, and so the Huang–Rhys factor is 20. That makes the band 0.34 eV wide at half its height in the cold, and 0.45 eV at 300 K. The two states' parabolas cross 0.42 eV up, which is the classical barrier to capture without light. Any error in HSE06's gap passes into these energies. This capture is at the level (−1/−2), 1.21 eV above the valence-band top and 1.69 eV below the conduction-band bottom. That isn't among the levels above, since the state at a charge of −1 misses being stable by 0.03 eV where it comes nearest. In that state the hole traps itself. 27% of its orbital is on one Ge, with 43% in all on three S and 9% on another Ge, up to 6.3 Å away. The first Ge's 4 bonds to S, of 2.43 to 2.74 Å, shorten by between 0.10 and 0.18 Å. The Ge moves 0.23 Å relative to those neighbours. Another bond of 2.42 Å, between one Ge and one S, lengthens by 0.16 Å.", "With the Fermi level at the valence-band top, the formation energy is 2.88 eV at a charge of −1. By these runs that charge is never stable.", "With the Fermi level less than 0.85 eV below the conduction-band bottom its energy is below zero, so it would form until it had pushed the Fermi level back."]}, "run_times": {"this_property": ["Our DFT code, r²SCAN single point, 2 runs (20 atoms): 10 s (24 k-points) and 17 s (90 k-points) on 4 vCPUs (Intel Xeon 6975P-C).", "Our DFT code, r²SCAN single point with band energies, 3 runs (20 atoms, 24 k-points): from 11 s (bands at 17 k-points) to 36 s (bands at 78 k-points) on 4 vCPUs, summing to 65 s.", "Our DFT code, r²SCAN single point with band energies (20 atoms, 48 k-points, bands at 4 k-points): 3 s on one H100 GPU.", "Our DFT code, HSE06 single point with band energies (20 atoms, 24 k-points, bands at 2 k-points): 3.9 min on 16 vCPUs (AMD EPYC).", "Our DFT code, r²SCAN DFPT Γ-point phonons, permittivity and Born charges with their ground state (20 atoms, 32 k-points, further k-points of its own for the field's response): 2.5 min on 4 vCPUs (AMD EPYC 9R45).", "pydefect, finite-size charge corrections, 22 runs: 2 to 7 s each on 4 vCPUs (AMD EPYC), summing to 74 s.", "Its runs, timed or not, include those on the perfect crystal, and any on an element, but not those behind its hull of competing phases."]}}